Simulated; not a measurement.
{"film": "amorphous In–W oxide (In:W = 5:1)", "defect": "one H in an oxygen vacancy", "series": "Single H atoms in oxygen vacancies in amorphous In–W oxide (In:W = 5:1), from site to site", "method": "Plane-wave PAW DFT in our DFT code, at the one k-point (¼, ¼, ¼) and at the film's own fixed lattice. r²SCAN found the structures, with the middle of a smooth cutoff at 330 eV in the searches and then at 540 eV. HSE06, DD-PBE0 and HISS are single points at those structures, at 510 eV. DD-PBE0 has 1/ε∞ = 0.258 of exact exchange, by the film's calculated ε∞, and HISS is a double range-separated hybrid. An even number of electrons was relaxed without spin, and then tested for a lower magnetic state in r²SCAN, but in the hybrids' single points only at saddles with a narrow gap, and where W has about a fifth or more of r²SCAN's highest filled level. \"HSE06, relaxed\" is no single point, but has each structure converged again in HSE06. At each charge DFT relaxed starting structures about the site, and for a full shell that stayed there a learned potential proposed more. The lowest form at the site was taken, which needn't be the lowest in the cell. Where hops were searched, it then settled, step by step, into any lower minimum that it reaches with its electrons kept, either over less than 0.2 eV or, if that minimum is no hop away, by a way no higher than its lowest hop. Values are for the settled form unless they say otherwise. No search was made for single electrons on one or two W ions, which r²SCAN may not hold. Only forms with the H on metal were searched, and a hydroxyl beside trapped electrons may lie lower, as one did by 1.1 eV in r²SCAN in a cell of amorphous SnO₂. Further electrons count as the defect's if a metal within 4.2 Å of the H has a good share of them, so their trap may be a new bond beside it. Some starts at −1 moved metals, an O or the H by 1 to 3 Å to make room for one, and how fast such a form arises is unknown. The learned potential followed up only the first round of those starts, and only where that gave a new or lower form. A formation energy has the Fermi level at the conduction edge, counts O from ½O₂ and H from ½H₂ at rest, and has Kumagai and Oba's correction for a charge's images. A level (q/q′) is the Fermi level at which those charges tie. Levels are counted from the same method's conduction edge in the perfect cell, with its atoms at rest, so a negative one is in the gap and a positive one in the band. That edge is at Γ, from a 2×2×2 mesh. Electrons that spread over more than a quarter of the atoms are the band's, and give no value. Atoms' shares and charges, lengths and harmonic wavenumbers are r²SCAN's. A free energy adds the ideal gas and three modes for each atom that comes or goes, and no other change in the film's vibrations or edges. To see whether the glass itself had relaxed, each full shell's form was undone, with any missing O put back in the best of up to 25 holes. A form one hop away wasn't, and may include such a gain. It's the end of one of the lowest few hops, and others may end lower. A metal counts as bonded to O and to H within 2.65 and 2.45 Å for In and 2.55 and 2.25 Å for W. A bond to O is broken or made if it passes that by 0.15 Å on both sides. Coordinates are in Å from the O, the vacant site, the H or the middle of two H.", "film's_making": "The film is modelled by 6 cubic and periodic cells of 165 atoms, with no surface and no hydrogen of their own. They're fully oxidised (In at +3, W at +6), so no cation dopes them, and they have no carriers. A learned potential cooled each from a melt, at 30 K/ps from 1,900 to 700 K, at no pressure. Its cations began mixed at random, and cells so small can't show whether they would separate. r²SCAN relaxed the cells to zero pressure, though a cube keeps a shear stress, mostly of 1 to 2 GPa, and aged them: it put a vacancy (neutral, and +2) or a proton at each O, or a hydride beside each metal atom, relaxed, undid that and relaxed again, and kept forms that were over 0.04 eV lower with no O–O or metal–metal bond. A wider search can still find lower ones. A sputtered or ALD film isn't made so, and its structure may differ.", "known_errors": "A random sample of defects was repeated, across some tens of amorphous oxides of In or Sn with various other cations. At the same structures, 34 r²SCAN levels differed in VASP by 0.03 eV, and 70 formation energies by 0.05 (root mean squares; 2 and 4% of the gap). From each method's conduction edge, 136 levels lay on average 0.53 eV higher in r²SCAN than in the RPA with G₀W₀'s edge, and 0.38 higher in HSE06 (20 and 14% of G₀W₀'s gap). DD-PBE0's and HISS's differed from the RPA's by 2 and 4% of it (root mean squares), though their gaps are 19 and 23% wider. None of those was a one-electron level, or that of a hydroxyl's own search. The following tests are of the same methods in amorphous In–Ga–Zn oxides, and not in this film. At 34 sites r²SCAN's search was repeated with twice the effort and another seed. Of their 60 forms, 49 kept their energy within 0.05 eV. Seven came out lower, by up to 0.4 eV (about 30% of r²SCAN's gap), and four higher, by up to 0.75. Forms in five compositions were relaxed again in cells eight times as large, in r²SCAN at the lower cutoff and with no new search. Some bare vacancies then gave their electrons to the band, and fell by 0.4 to 1.5 eV (30% of r²SCAN's gap or more), so the small cell can hold forms that a film wouldn't. They were all three neutral ones whose filled level lay within 0.3 eV of the conduction edge, three of 13 from there to 0.7, and seven of nine at +1 within 0.6, but none of 13 deeper forms. With electrons kept at the defect, 39 levels moved by 0.05 eV (root mean square; 4% of that gap), and 81 formation energies by 0.06, but 20 others, in which more than five atoms move over 0.5 Å, by 0.18 (15%). Those tests were made before starts that rearrange the film were added at −1. With about twice the starts, that form's energy then stayed within 0.05 eV at 11 of 16 sites, fell at two, by up to 0.7 eV (about half of r²SCAN's gap), and rose at three, by up to 0.5. In cells eight times as large, 20 forms with two electrons trapped beside one H were relaxed again too. Five of the nine whose filled level lay over r²SCAN's conduction edge or within 0.3 eV of it gave them to the band, but none of 11 deeper ones. With their electrons kept, their levels moved by 0.05 eV (root mean square; 3% of r²SCAN's gap).", "lab_check": "Nothing that this method gives for defects in this film has been checked against measurements. Against six measured amorphous oxides with Sn or Mg, HSE06's gaps were on average 31% too narrow, and HISS's and DD-PBE0's 12 and 15% off (root mean squares). What follows is of the same method in oxides of In, Ga and Zn alone. We found no measured thermodynamic level or formation energy of this defect in an amorphous film, so those and their trends with composition are unchecked. In crystalline ZnO, r²SCAN makes H on an O site a shallow donor, as is observed. Five of hydrogen's harmonic wavenumbers in crystalline ZnO and In₂O₃ were 5.3% from measured ones in r²SCAN (root mean square, with the stretches' anharmonicity taken out), which just misses our bar of 5%. This defect's two were 8% low and 5% high. HSE06's gap of amorphous InGaZnO₄ is 21% under measured ones, and DD-PBE0's and HISS's are 8 to 9% over.", "cell": {"atoms": "In50 W10 O105", "side_Å": 13.17, "film's_density_g/cm³": 6.73}, "site": "cell 6, site 91 (In4), an O that was chosen at random, apart from its cell's others", "that_O_in_the_perfect_film": {"its_metals_(and_how_many_O_each_has)": "In at 2.11 Å (5 O), In at 2.19 Å (5 O), In at 2.26 Å (5 O), In at 2.32 Å (6 O)", "Bader_charge_e": -1.3, "electron's_potential_energy_over_the_mean_at_O_eV": -0.01, "atoms_within_3.5_Å_xyz": "O 0.00 0.00 0.00; In 0.27 -0.45 2.04; In -0.30 -1.72 -1.31; In -0.39 2.11 -0.74; In 2.23 0.28 -0.59; O 1.25 1.59 -1.91; O 2.30 -0.79 1.39; O 1.76 -1.42 -1.79; O -1.38 2.66 0.95; O -1.98 -0.91 -2.30; O 2.71 1.90 0.76; O -1.65 -0.03 2.97; O -2.14 -2.74 -0.26"}, "cell's_gap_eV": {"r²SCAN": 1.83, "HSE06": 2.83, "DD-PBE0": 3.62, "HISS": 3.72, "HSE06, relaxed": 2.87}, "calculated_static_permittivity_in_the_correction": 15.1, "charges": [{"charge": "+1", "starting_structures": "28", "hydrogen_is": "H on metal", "hydrogen": [{"nearest_O_Å": 2.738, "its_metals": "In at 1.91 Å (4 O), In at 2.12 Å (4 O)", "Bader_charge_e": -0.49}], "from_the_chosen_site_Å": 0.51, "film's_change": {"furthest_move": "In by 0.43 Å"}, "atoms_within_3.5_Å_xyz": "H 0.00 0.00 0.00; In 0.47 -0.07 1.85; In -0.11 -1.42 -1.57; O 2.48 -0.34 1.11; In 2.54 0.76 -0.80; O 1.94 -0.93 -1.94; O 1.26 1.98 -1.96; O -1.76 -0.48 -2.45; O -1.93 -2.35 -0.44; In -0.33 2.92 -1.02; O -0.21 -2.10 2.31; O -1.42 0.38 2.81; O -1.08 3.04 0.83; O 0.71 -3.23 -0.80", "H's_wavenumbers_cm⁻¹": [1248, 727, 636], "formation_energy_eV": {"r²SCAN": 3.78, "HSE06": 3.77, "DD-PBE0": 4.14, "HISS": 4.38, "HSE06, relaxed": 3.81}, "of_which_the_images'_correction_in_r²SCAN_eV": 0.08, "a_lower_form_one_hop_away": {"hop": "from H on metal to a hydroxyl", "barrier_in_r²SCAN_eV": 1.32, "formation_energy_eV": {"r²SCAN": 3.34, "HSE06": 3.25, "DD-PBE0": 3.63, "HISS": 4.0, "HSE06, relaxed": 3.26}}, "to_add_for_a_free_energy_eV": {"for its O, against 0.2 bar of O₂": {"100 °C": -0.38}, "for its H, against 0.05 bar of H₂": {"100 °C": 0.28, "250 °C": 0.39}, "note": "Those two gases can't be in equilibrium together. In H₂, water sets a far lower potential for O, which wasn't calculated."}}, {"charge": "0", "starting_structures": "4, of which 3 gave electrons to the conduction band", "hydrogen_is": "H on metal", "hydrogen": [{"nearest_O_Å": 2.663, "its_metals": "In at 1.86 Å (4 O), In at 2.01 Å (4 O)", "Bader_charge_e": -0.47}], "trapped_electrons": {"of_the_highest_filled_level": "In with 4 O has 37% (and gains 0.48 e)"}, "from_the_chosen_site_Å": 0.64, "film's_change": {"furthest_move": "W by 2.42 Å", "move_over_0.5_Å": "1 W, 13 O and 9 In", "bonds_broken": "8 In–O and 2 W–O", "bonds_made": "12 In–O and 3 W–O"}, "trapped_electrons'_Kohn–Sham_level_eV": {"r²SCAN": -0.42, "HSE06": -0.88, "DD-PBE0": -1.6, "HISS": -1.36, "HSE06, relaxed": -1.0}, "formation_energy_eV": {"r²SCAN": 6.77, "HSE06": 6.52, "DD-PBE0": 6.55, "HISS": 6.88, "HSE06, relaxed": 6.5}}, {"charge": "−1", "starting_structures": "68, of which 34 gave electrons to the conduction band, 5 trapped their charge elsewhere in the film and 4 went to another place or bonding", "hydrogen_is": "H on metal", "hydrogen": [{"nearest_O_Å": 2.562, "its_metals": "In at 1.80 Å (4 O), In at 2.15 Å (4 O), In at 2.41 Å (5 O)", "Bader_charge_e": -0.47}], "trapped_electrons": {"of_the_highest_filled_level": "In with 3 O has 21% (and gains 0.69 e), In with 4 O has 13% (and gains 0.47 e)", "closest_of_those_metals": "In–In at 2.92 Å, against 3.64 in the perfect film"}, "from_the_chosen_site_Å": 1.4, "film's_change": {"furthest_move": "O by 0.62 Å", "move_over_0.5_Å": "1 O", "bonds_broken": "1 In–O", "bonds_made": "1 In–O"}, "atoms_within_3.5_Å_xyz": "H 0.00 0.00 0.00; In -0.75 1.19 -1.13; In -0.25 -1.73 1.26; In 1.97 -0.80 -1.14; O 0.83 0.41 -2.39; O 2.43 0.77 0.24; O 0.45 -0.13 2.60; O -2.08 1.72 0.38; O 1.96 -1.90 0.81; In 1.76 1.49 2.11; In -0.58 -2.83 -1.42; O -2.06 -1.30 2.42", "H's_wavenumbers_cm⁻¹": [1538, 732, 566], "trapped_electrons'_Kohn–Sham_level_eV": {"r²SCAN": -0.6, "HSE06": -1.12, "DD-PBE0": -1.85, "HISS": -1.58, "HSE06, relaxed": -1.25}, "formation_energy_eV": {"r²SCAN": 4.74, "HSE06": 4.3, "DD-PBE0": 3.97, "HISS": 4.29, "HSE06, relaxed": 4.25}, "of_which_the_images'_correction_in_r²SCAN_eV": 0.07, "to_add_for_a_free_energy_eV": {"for its O, against 0.2 bar of O₂": {"100 °C": -0.38}, "for its H, against 0.05 bar of H₂": {"100 °C": 0.29}, "note": "Those two gases can't be in equilibrium together. In H₂, water sets a far lower potential for O, which wasn't calculated."}}], "level_(+1/−1)_from_the_conduction_edge_eV": {"r²SCAN": 0.48, "HSE06": 0.26, "DD-PBE0": -0.08, "HISS": -0.05, "HSE06, relaxed": 0.22}, "that_level_with_the_lower_forms_one_hop_away_eV": {"r²SCAN": 0.7, "HSE06": 0.52, "DD-PBE0": 0.17, "HISS": 0.14, "HSE06, relaxed": 0.49}, "stable_charge_at_the_conduction_edge,_before_any_hop": {"r²SCAN": "+1", "HSE06": "+1", "DD-PBE0": "−1", "HISS": "−1", "HSE06, relaxed": "+1"}, "those_methods_agree_on_it": false, "formation_energy_of_this_site's_vacancy_with_no_H,_before_any_settling_elsewhere,_by_charge_eV": {"+2": {"r²SCAN": 4.09, "HSE06": 4.29, "DD-PBE0": 5.01, "HISS": 5.34, "HSE06, relaxed": 4.36}, "0": {"r²SCAN": 3.82, "HSE06": 3.57, "DD-PBE0": 3.61, "HISS": 3.99, "HSE06, relaxed": 3.57}}, "energy_of_filling_it_from_H₂,_for_each_H,_with_electrons_at_the_conduction_edge_eV": {"from charge 0 to +1": {"r²SCAN": -0.04, "HSE06": 0.2, "DD-PBE0": 0.53, "HISS": 0.39, "HSE06, relaxed": 0.24}, "from charge +2 to +1": {"r²SCAN": -0.32, "HSE06": -0.51, "DD-PBE0": -0.87, "HISS": -0.95, "HSE06, relaxed": -0.55}}, "notes": ["At charge 0, in r²SCAN, the highest filled level lies over the conduction edge or within 0.6 eV of it, so in a larger cell the band may take its electrons.", "At charge 0, the form given is a separate and much higher structure, and not the lowest charge's form with one electron fewer, so no level is taken from it.", "At charge −1, a start in which the vacancy or its H went to another place or bonding lay 0.6 eV lower in the search.", "In DD-PBE0 and HISS, the other charge is the stable one after that hop."], "note_on_the_runs": "A run of rough relaxations has up to four, with the time of all and the steps of the longest.", "run_times": ["rough r²SCAN relaxations of a search, in our DFT code, 33 runs (165 atoms): 100 to 1,738 s each on 4 vCPUs (AMD EPYC, Intel Xeon).", "relaxations with a learned potential, and not DFT, 2 runs (165 atoms): 5 to 7 s each on one shared H100.", "r²SCAN relaxation and single point, in our DFT code, 4 runs (165 atoms): 373 to 1,059 s each on 8 vCPUs (AMD EPYC, Intel Xeon).", "single points in HSE06, DD-PBE0, HISS, with the search for lower states, in our DFT code, 3 runs (165 atoms): 1,236 to 3,035 s each on 16 vCPUs (AMD EPYC).", "HSE06 relaxation and single point, in our DFT code, 3 runs (165 atoms): 465 to 2,473 s each on 16 vCPUs (AMD EPYC, Intel Xeon).", "r²SCAN force constants by finite differences, in our DFT code, 3 runs (165 atoms): 240 to 430 s each on 8 vCPUs (AMD EPYC, Intel Xeon).", "the molecule O₂ in each method, in our DFT code (2 atoms): 322 s on 8 vCPUs (Intel Xeon).", "the molecule H₂ in each method, in our DFT code (2 atoms): 44 s on one H200.", "single points in HSE06, DD-PBE0, HISS, with the search for lower states, in our DFT code (165 atoms): 60 s on one H100.", "HSE06 relaxation and single point, in our DFT code (165 atoms): 30 s on one H100.", "single points in r²SCAN, HSE06, DD-PBE0, HISS, with the search for lower states, in our DFT code (165 atoms): 149 s on one H100.", "single points in HSE06, with the search for lower states, in our DFT code (165 atoms): 46 s on one H100."]}